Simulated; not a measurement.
{"formula": "Ga3AlSb4", "space_group": "P-43m", "property": "point defect", "of": {"defect": "Pr on Ga's site"}, "method": {"name": "HSE06 supercell at one k-point, with the atoms held where r²SCAN+rVV10 left them after a search in PBEsol, and corrected for its size, with the 4f electrons of Pr held in the core, as many as Pr³⁺ has", "program": "VASP 6.6.1, with our DFT code for the band gap and the permittivities, and pydefect 0.10.1 for the correction", "known_error": "This sort of defect wasn't checked systematically, but donors' levels deeper than 0.1 eV were 0.3 eV from measured ones on average, and anion vacancies' 0.5 eV; any level at which the 4f shell of Pr gains or loses an electron is missing, and so is any charge that needs one."}, "notes": ["Charges from +2 to −4 were calculated, in a supercell of 48 atoms whose images lie 10.6 Å apart. There, at one mean-value k-point, away from Γ, VASP relaxed 26 defect structures with PBEsol, and then, with r²SCAN+rVV10, the best at each charge that the defect held. A relaxation stops, often at its first step in the second functional, once it is predicted to gain under 4 meV more in the first or 8 meV in the second, and that gain is counted. One that runs out of steps may have up to 50 meV left. The size correction (after Kumagai and Oba) uses a static permittivity of 14.8.", "The 4f electrons of Pr are held in the core, so any band edge, level or trapping that they would bring is left out.", "An electron that might trap itself beside it wasn't sought. Only the nearest neighbours are listed, so longer bonds may be left out.", "The remaining notes are on the crystal's structure and ground state.", "Without spin–orbit coupling, a narrow gap in r²SCAN+rVV10 of a compound of Sb, Te, Hg or Tl can be too wide as well as too narrow.", "With spin–orbit coupling a gap in r²SCAN+rVV10 is usually too narrow, so it needn't be nearer the real one than the gap without."], "structure": {"cell": {"a": 6.119}, "sites": [["Ga", "3c", 0, 0.5, 0.5], ["Al", "1a", 0, 0, 0], ["Sb", "4e", 0.2507, 0.2507, 0.2507]], "relaxed_in": "r²SCAN+rVV10", "starting_structure": "an ordered model of a disordered alloy, made by putting other elements into a structure from the Materials Project or the Crystallography Open Database and relaxing it with the learned potential PET-OMat"}, "values": {"host_band_gap_eV": 1.06, "stable_charges": [0], "transition_levels": []}, "ground_state": {"method": "r²SCAN+rVV10", "program": "our DFT code", "energy_above_hull_meV_per_atom": 2, "magnetic_order": "none"}, "notes_on_the_results": {"notes": ["VASP then ran HSE06 on four of the defect's structures and on the perfect cell, with the atoms held. Those are the states that were stable in r²SCAN or might become so, and the hybrid hasn't tested any other charge. The valence-band top is the perfect cell's highest level, moved by r²SCAN's step from its k-point to the true top, and the gap of 1.1 eV is HSE06's by our DFT code. These values leave out spin–orbit coupling, which narrows the ground state's gap by 0.22 eV.", "The defect is neutral at every Fermi level, with no level found in the gap. No positive state was found to be stable in the gap (though the crossing (+1/0) lies only 0.30 eV inside the valence band). No negative state was found to be stable in the gap (though the crossing (0/−1) lies only 0.22 eV inside the conduction band).", "Counting from the valence-band top, the study from r²SCAN+rVV10's energies, in the same gap, has no level in the gap.", "At a charge of 0, it has 5 Sb at 3.00 to 3.64 Å, 2 Ga at 3.21 Å and 1 Al at 3.29 Å, where Ga had 4 Sb at 2.65 Å, and lies 1.7 Å off the site."]}, "run_times": {"this_property": ["Our DFT code, r²SCAN single point, 2 runs (8 atoms): 6 s (54 k-points) and 10 s (256 k-points) on 4 vCPUs (AMD EPYC).", "Our DFT code, r²SCAN single point with band energies, 3 runs (8 atoms, 5×5×5 k-mesh): from 6 s (bands at 4 k-points) to 12 s (bands at 36 k-points) on 4 vCPUs (AMD EPYC), summing to 27 s.", "Our DFT code, HSE06 single point with band energies (8 atoms, 5×5×5 k-mesh, bands at 2 k-points): 44 s on 16 vCPUs (AMD EPYC).", "Our DFT code, r²SCAN DFPT Γ-point phonons, permittivity and Born charges with their ground state (8 atoms, 256 k-points, 256-point k-mesh for the density and further k-points of its own for the field's response): 49 s on 16 vCPUs (AMD EPYC).", "pydefect, finite-size charge corrections, 32 runs: 2 to 3 s each on 4 vCPUs, summing to 65 s.", "Its runs, timed or not, include those on the perfect crystal, and the semilocal search for the defect's structures."]}}